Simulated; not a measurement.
{"formula": "CaBr4", "space_group": "P-1", "property": "effective masses", "method": {"name": "r²SCAN+rVV10 without spin–orbit coupling or phonons, as the bare bands' conductivity masses, averaged over each edge's carriers at 300 K", "program": "The DFT code and BoltzTraP2 26.3.1", "known_error": "In our tests against HSE06 with spin–orbit coupling, r²SCAN's mean masses were 8% off for the electrons of 12 semiconductors and 13% off for the holes of nine, which were mostly too light."}, "notes": ["A carrier's mass is the harmonic mean over directions.", "The distance to the next band is the least at one k-point, among the states within 0.1 eV of the edge.", "Coordinates of k are in the reciprocal axes of the conventional cell.", "The remaining notes are on the crystal's structure and ground state.", "The gap of a halide in r²SCAN+rVV10 is typically 25 to 35% too narrow, by our tests."], "structure": {"cell": {"a": 5.564, "b": 7.809, "c": 7.986, "alpha": 69.92, "beta": 86.03, "gamma": 69.92}, "sites": [["Ca", "2i", 0.1508, 0.1742, 0.1101], ["Br", "2i", 0.0973, 0.658, 0.6086], ["Br", "2i", 0.2194, 0.5088, 0.1624], ["Br", "2i", 0.2805, 0.9713, 0.854], ["Br", "2i", 0.3837, 0.8122, 0.4222]], "relaxed_in": "r²SCAN+rVV10", "starting_structure": "a calculated one from the Alexandria database"}, "values": {"electron_mass_mₑ": 0.87, "electron_masses_by_direction_mₑ": {"at 8° from [11−1]": 0.31, "at 8° from [1−10]": 6.7, "at 7° from [101]": 20}, "electron_density_of_states_mass_mₑ": 4.4, "effective_density_of_conduction_states_at_300_K_per_cm3": 2.3e+20, "conduction_bottom_at": "near k = (0.33, 0.31, 0.11)", "distance_to_the_next_conduction_band_eV": 0.14, "hole_mass_mₑ": 1.5, "hole_masses_by_direction_mₑ": {"at 10° from [1−10]": 0.81, "at 22° from [11−1]": 1.7, "at 17° from [101]": 9.2}, "hole_density_of_states_mass_mₑ": 2.2, "effective_density_of_valence_states_at_300_K_per_cm3": 8.4e+19, "valence_top_at": "zone-boundary point k = (0.5, 0.5, 0.5)", "distance_to_the_next_valence_band_eV": 0.17}, "ground_state": {"method": "r²SCAN+rVV10", "program": "dft", "energy_above_hull_meV_per_atom": 16, "magnetic_order": "none"}, "run_times": {"this_property": ["r²SCAN+rVV10 single point with band energies, 5 runs (10 atoms, 36 k-points): from 5 s (bands at 106 k-points) to 18 s (bands at 320 k-points) on 16 vCPUs (Intel Xeon), summing to 65 s.", "r²SCAN+rVV10 single point with band energies (10 atoms, 36 k-points, bands at 1 k-point): 9 s on 4 vCPUs (Intel Xeon).", "BoltzTraP2, band interpolation and Boltzmann transport (10 atoms, 6 bands, 638 irreducible k-points): 7 s on 4 vCPUs (AMD EPYC).", "Together these used 18 vCPU-minutes."]}}